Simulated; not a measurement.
{"formula": "Na2MgAlF7", "space_group": "Imma", "property": "dielectric response", "method": {"name": "r²SCAN perturbation theory, at 0 K", "program": "dft", "known_error": "In our tests against measurements, in r²SCAN, electronic permittivities of main-group and closed-shell compounds were typically 4% too high (65 crystals)."}, "notes": ["The indices and the reflectance, at normal incidence, hold well below the gap and above the vibrations, and the polarisability is by Clausius and Mossotti's relation. A single permittivity is a mean over directions, and the single index and the reflectance follow from the mean electronic permittivity. The principal indices are listed lowest first, and the birefringence is their spread.", "Tensors have x along a and y in the plane of a and b, and a Born tensor is that of the atom at its site's listed position, with a row for each direction of the field. An element's sites are numbered in the structure's order.", "The listed frequencies are harmonic, at Γ and transverse, with each degenerate set given once. Stability away from Γ wasn't calculated.", "The remaining notes are on the crystal's structure and ground state.", "The gap of a halide in r²SCAN is typically 25 to 35% too narrow, by our tests."], "caution": "Some of these results are doubtful; see the notes after them.", "values": {"static_permittivity": null, "electronic_permittivity": 1.85, "ionic_permittivity": null, "refractive_index": 1.36, "principal_refractive_indices": [1.361, 1.361, 1.363], "birefringence": 0.003, "reflectance_below_the_gap": 0.023, "electronic_polarisability_Å3_per_formula_unit": 6.77, "static_permittivity_tensor": null, "electronic_permittivity_tensor": [[1.85, 0, 0], [0, 1.86, 0], [0, 0, 1.85]], "born_charges_e": [{"site": "Na1", "mean": 1.08, "tensor": [[1.13, 0, 0], [0, 1.03, -0.07], [0, -0.05, 1.08]]}, {"site": "Na2", "mean": 1.1, "tensor": [[1.06, 0, -0.07], [0, 1.13, 0], [-0.08, 0, 1.12]]}, {"site": "Mg", "mean": 1.96, "tensor": [[1.98, 0, 0.1], [0, 1.99, 0], [0.04, 0, 1.92]]}, {"site": "Al", "mean": 2.75, "tensor": [[2.73, 0, 0], [0, 2.8, 0.04], [0, 0.08, 2.73]]}, {"site": "F1", "mean": -1.0, "tensor": [[-1.18, 0, 0], [0, -0.9, 0], [0, 0, -0.92]]}, {"site": "F2", "mean": -0.98, "tensor": [[-0.84, 0, 0], [0, -0.95, 0.15], [0, 0.15, -1.15]]}, {"site": "F3", "mean": -0.99, "tensor": [[-1.01, -0.2, -0.11], [-0.21, -1.04, -0.18], [-0.11, -0.19, -0.91]]}], "infrared_active_frequencies_cm-1": [12, 23, 49, 105, 124, 128, 134, 138, 145, 161, 176, 191, 204, 218, 228, 240, 262, 274, 286, 307, 331, 341, 385, 404, 484, 484, 505, 521, 535, 542, 545, 631, 638, 656], "permittivity_that_each_adds": null, "other_optical_frequencies_cm-1": [68, 99, 102, 134, 148, 156, 163, 163, 164, 182, 224, 229, 231, 294, 294, 296, 340, 341, 347, 350, 409, 416, 427, 465, 535, 554, 594, 613, 650], "highest_polar_longitudinal_frequency_cm-1": 727}, "measured": ["Measured: refractive index 1.346 (weberite, at 589 nm, least principal value).", "Measured: refractive index 1.35 (weberite, at 589 nm, greatest principal value).", "Measured: refractive index 1.348 (weberite, at 589 nm, middle principal value)."], "structure": {"cell": {"a": 7.027, "b": 9.977, "c": 7.299}, "sites": [["Na", "4a", 0, 0, 0], ["Na", "4c", 0.25, 0.25, 0.25], ["Mg", "4d", 0.25, 0.25, 0.75], ["Al", "4b", 0, 0, 0.5], ["F", "4e", 0, 0.25, 0.8638], ["F", "8h", 0, 0.0867, 0.2784], ["F", "16j", 0.186, 0.1125, 0.569]], "relaxed_in": "r²SCAN", "starting_structure": "a measured one from the Crystallography Open Database"}, "ground_state": {"method": "r²SCAN", "program": "dft", "energy_above_hull_meV_per_atom": 0, "magnetic_order": "none"}, "notes_on_the_results": {"notes": ["The static permittivity is too unsure to count as a result. A polar vibration, at 12 cm⁻¹, is too near zero to tell whether the crystal would distort, since for such a vibration a real frequency under 27 cm⁻¹ can't be told from an imaginary one. As calculated, the static permittivity would be 9.00 along a, 18.7 along b and 104 along c, with a mean of 44.0. The polar vibrations' mean frequency, weighted by what each adds and taken over inverse squares, is only roughly 13 cm⁻¹.", "The lowest optical vibration's kinetic energy is 93% Na, and the highest one's 57% F and 42% Al.", "The structure's symmetry forbids piezoelectricity."]}, "run_times": {"this_property": ["r²SCAN DFPT Γ-point phonons, permittivity and Born charges with their ground state (22 atoms, 48 k-points, further k-points of its own for the field's response): 67 s on 16 vCPUs (Intel Xeon)."]}}